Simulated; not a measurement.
{"material": "amorphous SiO₂/largely crystalline HfO₂ with an oxide layer of 75% Mg and 25% Ta", "family": "dipole layers between amorphous silica and largely crystalline hafnia", "design": {"dopant": "Mg", "codopant": "Ta", "share": 25}, "added_cations_1e14_per_cm2": {"Mg": 5.44, "Ta": 1.81}, "method": "Learned potentials made this structure. NEP89 quenched the two films, and PET-MAD relaxed them, and then, with every mass set to 25 u, melted the middle of the stack at 5000 K, held it at 3200 K for 4.5 ps, cooled it to 1400 K in 9 ps and then to 100 K, and relaxed it. r²SCAN at 500 eV (PAW, Γ point, dipole correction) then relaxed it for up to 12 steps, towards 0.12 eV/Å. Atoms tagged 0 stayed where the potentials put them, and those tagged 2 moved as one body. The undoped stacks' and crystalline oxides' values were calculated beforehand in the DFT code, with the same PAW files. A threshold shift is the vacuum step of a blank, which is the same stack with a layer of HfO₂, less this stack's.", "check_against_measurements": "This method missed its check: for six elements, differences between mean shifts were 0.32 V off, where 0.25 was allowed and predicting no change gives 0.44. That supports a large change's direction, and not its size. The other quantities are unchecked.", "limits": "There is no silicon channel, gate metal or fixed charge, and the layer was put at the interface by hand. The potentials have no explicit long-range electrostatics. PET-MAD's energies favour large dipoles more than r²SCAN's do, so it probably exaggerates differences between layers. The slab's free faces can set its gap. The melt's height is fixed by an assumed volume for each oxide, which the added thickness mostly repeats.", "note": "This is one small glass. Its step scatters from glass to glass by 0.6 to 1.2 V, depending on the layer, so only the mean of many is a prediction. A state's shares are as the DFT code divides it among the atoms, and another division would give other shares.", "zero_of_the_shifts": "The blank only adds HfO₂ to HfO₂, which should shift nothing, yet its vacuum step lies 0.26 ± 0.05 V from that of the stack with no layer, for an unknown cause. So the zero of these shifts is unsure by about that much, and those from the blank were mostly more negative than the measured ones.", "threshold_shift_of_all_cells_V": {"mean": -0.267, "standard_error": 0.081, "cells": 128, "mean_from_the_stack_with_no_layer": -0.003}, "r2SCAN": {"vacuum_step_hafnia_less_silica_eV": -2.425, "slab_gap_eV": 3.73, "highest_filled_state_shares": {"O": 0.95, "Si": 0.04, "Hf": 0.0, "Mg": 0.01, "Ta": 0.0}, "lowest_empty_state_shares": {"O": 0.39, "Si": 0.0, "Hf": 0.6, "Mg": 0.0, "Ta": 0.01}, "threshold_shift_V": 0.964, "largest_force_left_eV_per_angstrom": 0.264, "dopants": {"Mg": {"effective_coordination_number": 4.02, "oxygen_bond_angstrom": 2.004, "share_of_its_oxygens_on_Si": 0.5, "share_of_its_oxygens_on_Hf": 0.68}, "Ta": {"effective_coordination_number": 3.89, "oxygen_bond_angstrom": 1.857, "share_of_its_oxygens_on_Si": 0.25, "share_of_its_oxygens_on_Hf": 0.62}}, "Si_O_Si_bridges": 41, "oxygens_on_one_Si": 14, "O_O_bonds": 0}, "structure_from_the_learned_potentials": {"cell_angstrom": [10.5, 10.5, 29.0], "elements": "O Si O O O O O O O O O O O Si Si Si O O Si Si O O O O Si Si O Si Si O Si O Si O O O O Si O Si Si O O O Si O O O O O Si O O O O O O O Si O Si O Si O O Si Si Si Si O O O Hf O O Hf Hf O O O O O O O O O O O O Hf O O O Hf O Hf O O O O O O Hf O Hf O O Hf Hf Hf O O Hf O O O Hf Hf O O O O Hf O Hf Hf O Hf O Hf O Hf O O Hf Hf O O O Hf O O O Hf O Mg O O Mg O Ta O O O Mg O Mg Mg O Ta O O Mg", "tags": "0110011100010000110011011111000110010011100000101001011000011110001100111112112222211121222111121121222111221121222211221121212211222112221112121111111111111111111", "positions_angstrom": [[9.02, 7.674, 6.267], [8.332, 7.034, 12.311], [10.464, 1.984, 16.264], [6.569, 7.898, 8.877], [5.704, 0.952, 7.919], [5.053, 1.199, 12.046], [4.231, 5.575, 12.631], [2.604, 1.416, 10.234], [7.184, 9.766, 6.33], [5.627, 4.313, 5.701], [6.888, 3.154, 7.586], [1.587, 5.298, 11.986], [9.786, 10.264, 6.227], [10.114, 6.482, 6.605], [3.222, 9.884, 6.548], [6.782, 3.162, 5.958], [4.461, 6.098, 15.658], [4.867, 2.953, 14.668], [4.653, 4.762, 6.967], [9.652, 3.538, 6.242], [5.539, 5.919, 10.46], [1.647, 10.288, 12.6], [3.261, 10.345, 8.1], [5.765, 2.676, 9.952], [5.685, 5.335, 11.937], [1.886, 7.806, 9.938], [1.796, 9.388, 9.866], [3.906, 7.364, 14.774], [9.175, 4.836, 8.864], [6.327, 1.685, 5.467], [5.993, 0.391, 6.395], [7.282, 10.07, 10.419], [0.154, 0.219, 12.868], [0.166, 2.249, 6.1], [3.303, 5.57, 6.542], [9.525, 5.959, 12.291], [5.41, 5.811, 7.933], [2.508, 6.942, 6.96], [8.95, 6.462, 17.721], [6.071, 2.306, 11.496], [7.769, 8.769, 9.612], [2.224, 7.022, 8.552], [3.272, 8.268, 6.467], [9.987, 6.098, 8.197], [8.67, 9.215, 6.758], [1.891, 0.118, 5.926], [8.268, 7.778, 10.864], [4.352, 3.371, 7.804], [7.593, 1.783, 11.694], [10.084, 5.055, 5.795], [0.534, 0.724, 6.63], [10.056, 4.579, 10.216], [1.067, 7.062, 6.248], [9.507, 10.402, 11.776], [6.035, 3.8, 12.172], [8.748, 9.251, 8.379], [8.274, 3.358, 5.386], [9.363, 3.619, 7.825], [5.638, 2.512, 8.392], [2.32, 2.766, 14.546], [7.896, 0.185, 11.825], [2.995, 7.368, 11.086], [0.19, 5.704, 11.205], [4.597, 10.316, 5.827], [0.81, 0.624, 8.259], [6.348, 6.304, 9.133], [3.677, 1.885, 14.951], [2.826, 6.323, 12.299], [2.168, 0.381, 9.149], [7.698, 5.417, 9.128], [8.471, 7.784, 13.735], [0.516, 7.126, 10.503], [0.147, 7.705, 18.057], [0.137, 3.666, 19.973], [7.235, 8.092, 16.063], [1.943, 0.811, 23.181], [3.402, 2.377, 18.321], [0.119, 6.218, 19.629], [3.692, 7.21, 23.613], [3.692, 10.017, 23.554], [7.191, 10.019, 23.561], [7.194, 1.96, 23.612], [3.693, 4.768, 23.559], [1.916, 8.958, 17.949], [7.195, 3.738, 19.962], [3.64, 8.763, 19.908], [8.933, 4.814, 21.605], [3.136, 8.299, 15.849], [8.942, 7.536, 21.798], [8.942, 0.814, 23.184], [5.441, 10.062, 21.6], [6.917, 6.142, 19.135], [8.102, 0.319, 15.872], [5.371, 9.892, 19.461], [0.24, 9.039, 19.883], [1.943, 6.062, 23.186], [1.867, 3.715, 17.967], [9.181, 3.962, 17.811], [8.932, 10.063, 21.6], [7.207, 9.0, 19.863], [7.19, 4.77, 23.567], [5.442, 4.814, 21.604], [5.444, 0.812, 23.185], [3.596, 1.612, 16.542], [5.446, 4.791, 19.516], [4.939, 3.832, 17.78], [3.692, 1.958, 23.611], [0.193, 3.398, 22.086], [8.918, 9.009, 15.356], [1.899, 5.147, 19.412], [1.94, 4.81, 21.603], [6.262, 0.688, 18.173], [3.694, 8.648, 22.083], [1.943, 2.283, 21.794], [5.443, 7.535, 21.8], [1.94, 10.058, 21.598], [3.426, 7.63, 17.812], [8.839, 5.075, 19.423], [0.19, 10.018, 23.551], [0.194, 7.21, 23.611], [3.868, 0.775, 19.473], [1.542, 1.279, 18.708], [0.193, 8.647, 22.082], [5.337, 8.444, 18.01], [7.193, 3.403, 22.088], [2.045, 10.091, 19.559], [7.194, 7.212, 23.614], [3.693, 3.399, 22.085], [9.046, 1.271, 18.637], [0.092, 2.588, 18.238], [0.194, 1.959, 23.61], [8.941, 6.064, 23.189], [5.445, 2.286, 21.8], [3.825, 6.095, 19.194], [7.352, 7.819, 18.003], [5.444, 6.063, 23.19], [8.943, 2.287, 21.798], [0.192, 4.768, 23.557], [7.127, 2.962, 16.448], [5.6, 4.274, 15.891], [3.653, 3.629, 19.998], [1.943, 7.532, 21.796], [8.977, 9.045, 17.837], [7.192, 8.652, 22.086], [10.195, 4.45, 14.888], [6.684, 7.068, 14.515], [7.119, 5.37, 15.378], [6.87, 6.264, 12.607], [8.991, 10.016, 19.61], [2.584, 7.125, 13.738], [7.687, 1.417, 17.251], [10.376, 9.943, 14.283], [0.063, 8.025, 15.999], [10.42, 1.841, 13.203], [1.476, 8.779, 14.721], [3.751, 0.526, 14.132], [3.104, 0.906, 12.006], [8.844, 5.043, 16.173], [1.778, 6.423, 17.768], [0.451, 2.82, 14.703], [5.078, 8.138, 13.994], [7.243, 10.067, 13.143], [5.365, 10.132, 13.457]]}, "structure_after_r2SCAN": {"cell_angstrom": [10.5, 10.5, 29.0], "elements": "O Si O O O O O O O O O O O Si Si Si O O Si Si O O O O Si Si O Si Si O Si O Si O O O O Si O Si Si O O O Si O O O O O Si O O O O O O O Si O Si O Si O O Si Si Si Si O O O Hf O O Hf Hf O O O O O O O O O O O O Hf O O O Hf O Hf O O O O O O Hf O Hf O O Hf Hf Hf O O Hf O O O Hf Hf O O O O Hf O Hf Hf O Hf O Hf O Hf O O Hf Hf O O O Hf O O O Hf O Mg O O Mg O Ta O O O Mg O Mg Mg O Ta O O Mg", "tags": "0110011100010000110011011111000110010011100000101001011000011110001100111112112222211121222111121121222111221121222211221121212211222112221112121111111111111111111", "positions_angstrom": [[9.02, 7.674, 6.267], [8.215, 7.123, 12.328], [9.768, 2.661, 16.317], [6.569, 7.898, 8.877], [5.704, 0.952, 7.919], [5.037, 1.385, 12.122], [4.143, 5.659, 12.631], [2.627, 1.434, 10.212], [7.184, 9.766, 6.33], [5.627, 4.313, 5.701], [6.888, 3.154, 7.586], [1.474, 5.408, 12.08], [9.786, 10.264, 6.227], [10.114, 6.482, 6.605], [3.222, 9.884, 6.548], [6.782, 3.162, 5.958], [4.414, 6.708, 15.569], [4.476, 3.683, 14.72], [4.653, 4.762, 6.967], [9.652, 3.538, 6.242], [5.523, 5.976, 10.461], [1.516, 10.927, 12.839], [3.261, 10.345, 8.1], [5.702, 2.742, 9.95], [5.596, 5.464, 11.961], [1.852, 7.82, 9.922], [1.769, 9.409, 9.886], [3.655, 7.884, 14.729], [9.175, 4.836, 8.864], [6.327, 1.685, 5.467], [5.993, 0.391, 6.395], [7.323, 10.128, 10.431], [0.016, 0.892, 12.941], [0.166, 2.249, 6.1], [3.303, 5.57, 6.542], [9.397, 6.039, 12.3], [5.41, 5.811, 7.933], [2.508, 6.942, 6.96], [8.539, 7.419, 17.764], [6.032, 2.473, 11.494], [7.751, 8.796, 9.603], [2.224, 7.022, 8.552], [3.272, 8.268, 6.467], [9.987, 6.098, 8.197], [8.67, 9.215, 6.758], [1.891, 0.118, 5.926], [8.226, 7.84, 10.874], [4.352, 3.371, 7.804], [7.548, 1.941, 11.632], [10.084, 5.055, 5.795], [0.534, 0.724, 6.63], [10.016, 4.624, 10.254], [1.067, 7.062, 6.248], [9.522, 10.76, 11.828], [6.032, 3.945, 12.188], [8.748, 9.251, 8.379], [8.274, 3.358, 5.386], [9.363, 3.619, 7.825], [5.638, 2.512, 8.392], [1.907, 3.122, 14.804], [7.901, 0.372, 11.765], [2.943, 7.385, 11.069], [0.103, 5.782, 11.237], [4.597, 10.316, 5.827], [0.81, 0.624, 8.259], [6.348, 6.304, 9.133], [3.433, 2.496, 15.097], [2.741, 6.427, 12.342], [2.168, 0.381, 9.149], [7.698, 5.417, 9.128], [8.34, 7.994, 13.686], [0.457, 7.175, 10.492], [-0.332, 8.665, 18.081], [-0.298, 4.588, 19.978], [6.944, 8.732, 15.926], [1.492, 1.774, 23.192], [2.996, 3.298, 18.352], [-0.343, 7.155, 19.668], [3.24, 8.173, 23.623], [3.24, 10.98, 23.564], [6.739, 10.982, 23.572], [6.742, 2.923, 23.622], [3.241, 5.731, 23.569], [1.495, 9.961, 17.825], [6.764, 4.707, 19.99], [3.178, 9.676, 19.875], [8.481, 5.777, 21.616], [2.797, 8.8, 15.787], [8.49, 8.498, 21.808], [8.49, 1.776, 23.194], [4.989, 11.025, 21.61], [6.462, 7.065, 19.048], [7.55, 0.853, 15.623], [4.97, 10.786, 19.44], [-0.17, 9.987, 19.877], [1.491, 7.025, 23.196], [1.441, 4.633, 17.95], [8.838, 4.95, 17.788], [8.48, 11.026, 21.61], [6.733, 9.846, 19.935], [6.739, 5.733, 23.577], [4.99, 5.777, 21.615], [4.992, 1.776, 23.196], [3.421, 2.322, 16.708], [5.021, 5.725, 19.52], [4.603, 4.672, 17.827], [3.241, 2.921, 23.622], [-0.258, 4.362, 22.096], [8.459, 9.654, 14.917], [1.432, 6.056, 19.415], [1.488, 5.773, 21.614], [6.093, 1.326, 18.16], [3.243, 9.611, 22.093], [1.492, 3.246, 21.804], [4.991, 8.498, 21.81], [1.488, 11.022, 21.609], [2.987, 8.554, 17.867], [8.396, 6.014, 19.409], [-0.261, 10.98, 23.562], [-0.258, 8.173, 23.622], [3.486, 1.696, 19.493], [1.158, 2.232, 18.711], [-0.258, 9.61, 22.092], [4.9, 9.337, 17.957], [6.741, 4.366, 22.099], [1.615, 11.026, 19.531], [6.742, 8.174, 23.624], [3.242, 4.362, 22.096], [8.701, 2.148, 18.71], [-0.361, 3.5, 18.254], [-0.257, 2.922, 23.621], [8.49, 7.027, 23.199], [4.993, 3.248, 21.81], [3.383, 7.008, 19.18], [6.918, 8.741, 17.906], [4.992, 7.026, 23.2], [8.491, 3.25, 21.808], [-0.26, 5.731, 23.567], [6.784, 3.449, 16.527], [5.406, 4.874, 15.955], [3.2, 4.572, 20.007], [1.491, 8.496, 21.806], [8.482, 10.016, 17.922], [6.74, 9.615, 22.096], [10.082, 5.113, 14.968], [6.36, 7.483, 14.497], [6.976, 5.902, 15.449], [6.714, 6.455, 12.662], [8.51, 10.933, 19.67], [2.504, 7.299, 13.703], [7.527, 1.919, 17.12], [10.116, 10.785, 14.418], [-0.45, 8.801, 16.005], [10.176, 2.514, 13.141], [1.13, 9.682, 15.104], [3.694, 1.134, 14.316], [3.077, 1.199, 12.042], [8.762, 6.057, 16.132], [1.308, 7.39, 17.845], [0.067, 3.394, 14.778], [4.818, 8.712, 13.964], [7.295, 10.321, 13.182], [5.315, 10.651, 13.696]]}, "run_times": ["melt and quench of 2 cells with the learned potential PET-MAD, 64 runs (163 atoms): 2,509 to 5,820 s each on 4 vCPUs (AMD EPYC, Intel Xeon).", "r²SCAN relaxation, 128 runs (163 atoms): 96 to 949 s each on 16 vCPUs (AMD EPYC, Intel Xeon).", "HSE06 single point, 4 runs (163 atoms): 372 to 1,101 s each on 16 vCPUs (AMD EPYC, Intel Xeon)."]}